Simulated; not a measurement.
{"formula": "WMnFe4", "space_group": "F-43m", "property": "plasma frequency and Fermi velocity", "method": {"name": "r²SCAN", "program": "The DFT code and BoltzTraP2 26.3.1", "known_error": "In our tests on 28 metals, its plasma frequencies missed the measured ones by 13% in the median and were mostly too high, most of all in the magnets Fe and FeSn, at 1.7 and 2.6 times the measured."}, "notes": ["BoltzTraP2 interpolated the bands from 104 irreducible k-points. The sums over the Fermi surface are at 300 K, without spin–orbit coupling. The plasma frequency is Drude's, unscreened. All electrons are taken to have one mean free path λ, which isn't calculated. Correlations that make electrons heavier are left out.", "These are the figures of the magnetic order that is given, and can change much with that order.", "The remaining notes are on the crystal's structure and ground state.", "r²SCAN puts the magnetic metals Cr, Fe and Co too low in energy beside many of their compounds, so one that has been made can seem unstable, most of all where that element is among its competing phases.", "The magnetic orders were compared without spin–orbit coupling, which is strong on W, and can change which is lowest.", "r²SCAN can give a metal moments that are too large, or that the real one lacks, and can choose the wrong order."], "values": {"plasma_frequency_eV": 3.82, "rms_fermi_velocity_1e5_m_per_s": 3.42, "resistivity_times_mean_free_path_1e-16_ohm_m2": 11.9, "spin_polarisation_of_current_percent": 3}, "structure": {"cell": {"a": 6.716}, "sites": [["W", "4a", 0, 0, 0], ["Mn", "4c", 0.25, 0.25, 0.25], ["Fe", "16e", 0.6248, 0.6248, 0.6248]], "relaxed_in": "r²SCAN", "starting_structure": "a calculated one from the Alexandria database"}, "ground_state": {"method": "r²SCAN", "program": "dft", "energy_above_hull_meV_per_atom": 81, "magnetic_order": "ferrimagnetic"}, "notes_on_the_results": {"notes": ["The mean plasma frequency is 2.74 eV for the majority spin and 2.67 eV for the minority spin, which add in squares. In these sums the two spins have 0.31 and 0.29 states per eV and atom, with root-mean-square velocities of 3.39 and 3.45 × 10⁵ m/s. With one relaxation time, the current's spin polarisation is 3%, in favour of the majority spin."]}, "run_times": {"this_property": ["r²SCAN single point with band energies, 2 runs (6 atoms, 11×11×11 k-mesh, spin-polarised): 17 s (bands at 45 k-points) and 23 s (bands at 104 k-points) on 4 vCPUs (AMD EPYC).", "r²SCAN single point with band energies (6 atoms, 11×11×11 k-mesh, bands at 320 k-points, spin-polarised): 31 s on 16 vCPUs (Intel Xeon).", "BoltzTraP2, band interpolation and Boltzmann transport, 2 runs (6 atoms, 8 bands): 6 s (45 irreducible k-points) and 7 s (104 irreducible k-points) on 4 vCPUs (AMD EPYC).", "Together these used 12 vCPU-minutes."]}}